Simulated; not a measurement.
{"formula": "GdC2", "space_group": "I4/mmm", "property": "relaxed structure and ground state", "method": {"name": "revPBE", "program": "dft", "in_general": "The crystal is relaxed with density functional theory in a plane-wave PAW code, using revPBE, a GGA functional, with spin. DFT starts from a learned potential's guess (PET-MAD or PET-OMat) where that lies near the starting structure, and from the starting structure too where the guess goes far. A few collinear magnetic orders are tried wherever a moment survives, and the relaxation keeps the starting symmetry unless such an order lowers it. All this is at 0 K, for perfectly ordered crystals, without zero-point energy, spin–orbit coupling, a Hubbard U or long-range dispersion forces."}, "values": {"volume_Å3_per_atom": 14.91, "density_g_per_cm3": 6.73, "formation_energy_eV_per_atom": -0.174, "band_gap_eV": 0.0, "magnetic_order": "antiferromagnetic", "net_spin_moment_μB_per_formula_unit": 0.0, "largest_atomic_spin_moment_μB": 6.82}, "structure": {"cell": {"a": 3.769, "c": 6.298}, "sites": [["Gd", "2a", 0, 0, 0], ["C", "4e", 0, 0, 0.3966]], "relaxed_in": "revPBE", "starting_structure": "a calculated one from the Materials Project", "before_relaxation": {"space_group": "I4/mmm", "cell": {"a": 3.723, "c": 6.265}, "sites": [["Gd", "2a", 0, 0, 0], ["C", "4e", 0, 0, 0.3968]]}}, "notes_on_the_results": {"notes": ["Relaxed GdC₂: space group I4/mmm, 3 atoms in the primitive cell, 14.91 Å³ per atom, 6.73 g/cm³", "Neighbours: Gd has 10 C (2 at 2.50 and 8 at 2.74 Å) and 4 Gd at 3.77 Å. C has 1 C at 1.30 Å and 5 Gd (1 at 2.50 and 4 at 2.74 Å).", "Formation energy: −0.174 eV per atom, from ferromagnetic hcp Gd (space group P6_3/mmc) and graphite (space group P6_3/mmc).", "Magnetism: antiferromagnetic, with no net moment. Spins are parallel out to 3.77 Å, and opposed in all of the Gd–Gd pairs at 4.13 Å and in none at 5.33 Å. The spins form alternating (001) layers, 3.1 Å apart. The moments within atomic spheres, whose radii are about 0.4 of each atom's shortest bond and so grow with it, are Gd ±6.82 μB.", "This is the lowest state found from eight collinear starts. On the structure relaxed from parallel spins, rougher runs with fewer k-points give the states these energies in meV per Gd, by the share of Gd–Gd pairs that are opposed: this order (none at 3.77 Å, all at 4.13 Å and none at 6.30 Å), −11.5; half at 3.77 Å, half at 4.13 Å and all at 6.30 Å, −7.5; none at 3.77 Å, half at 4.13 Å and all at 6.30 Å, −0.6; half at 3.77 Å, half at 4.13 Å and none at 6.30 Å, −0.4; parallel, 0; all at 3.77 Å, half at 4.13 Å and none at 6.30 Å, +4.0. With the full k-points, and relaxed only where that promised a gain, this state lies 15.1 meV per Gd below parallel spins. Relaxing this order promised next to no gain, so its structure is the one to which the parallel start relaxed. The list leaves out further states, from +3.5 up.", "Band gap (revPBE): none, so it is a metal. The density of states at the Fermi level, averaged over about 0.1 eV, is 0.36 per eV per atom."]}, "run_times": {"this_calculation": ["revPBE single point, 12 runs (spin-polarised): from 3 s (3 atoms, 200 k-points) to 11 s (6 atoms, 2,400 k-points) on 4 vCPUs (AMD EPYC), summing to 70 s.", "revPBE relaxation (3 atoms, 800 k-points, spin-polarised, 6 steps): 6 s on 4 vCPUs (AMD EPYC).", "revPBE relaxation (3 atoms, 4,800 k-points, spin-polarised, 6 steps): 7 s on 16 vCPUs (AMD EPYC).", "revPBE single point with band energies (6 atoms, 2,400 k-points, bands at 233 k-points, spin-polarised): 5 s on 16 vCPUs (AMD EPYC).", "Together these used 8.3 vCPU-minutes."]}}